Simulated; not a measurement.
{"formula": "C6H13N3O9S2", "space_group": "P-1", "property": "relaxed structure and formation energy", "method": {"name": "r²SCAN+rVV10", "program": "dft", "known_error": "On molecular and organic crystals with hydrogen in our tests, none with a Hubbard U, it put 14 formation energies 0.1 eV per atom below their measured enthalpies, and made volumes 5% too small, on average. Its competing phases and elements may have used any of our builds. Put on one zero, their energies agreed within 0.13 meV per atom in nine of ten, but about one magnetic run in fifty ended in another state."}, "notes": ["The hull is built from a list of measured and predicted phases of these elements, in the same method. Most of those were relaxed by a learned potential and then loosely by DFT, which in a few left the potential's cell as it was.", "The formation energy leaves out zero-point energy, which matters with so much hydrogen, and in our tests those of compounds rich in N–H bonds lay 0.06 to 0.19 eV per atom below their measured enthalpies.", "The cohesive energy is relative to free atoms, and not to free molecules.", "An organic compound can lie far above the hull and still keep, since its bonds change only over high barriers.", "The groups are judged by their atoms' distances, and leave out bonds to metals.", "A label such as C1 counts that element's sites, in the structure's order.", "The formation energy is relative to graphite, H₂ molecules, O₂ molecules, N₂ molecules and orthorhombic S₈.", "Our list of phases has no other structure of this formula, so none was compared.", "In a crystal of molecules, the gap in r²SCAN+rVV10 was typically 35 to 45% narrower than by G₀W₀ in our tests."], "values": {"formation_energy_eV_per_atom": -0.717, "energy_above_hull_meV_per_atom": 120, "cohesive_energy_eV_per_atom": 4.44, "band_gap_eV": 3.27, "gap_is_direct": true, "least_direct_gap_eV": 3.27, "density_g_per_cm3": 1.79, "volume_Å3_per_atom": 9.4, "magnetic_order": "none", "covalent_groups_of_non_metals_per_formula_unit": {"C6H6NO2": 1, "H3SNO3": 1, "NH4": 1, "SO4": 1}, "dimensions_of_bonding": 0, "is_polar": false, "nearest_neighbours_Å": {"H–N": 1.03, "H–O": 1.03, "C–H": 1.08, "C–O": 1.22, "C–C": 1.38, "O–S": 1.44}, "neighbours": {"C1": "2 O at 1.22 and 1.31 Å (125° apart) and 1 C at 1.48 Å", "C2 and C5": "1 H at 1.08 Å, 1 N at 1.34 to 1.35 Å and 1 C at 1.38 Å (N–C–C 119 to 120°)", "C3": "3 C (1 at 1.38, 1 at 1.39 and 1 at 1.48 Å)", "C4 and C6": "1 H at 1.08 Å and 2 C at 1.38 to 1.39 Å (C–C–C 119 to 120°)", "H1, H2, H6, H7, H11, H12 and H13": "1 N at 1.03 to 1.04 Å, facing 1 O at 1.76 to 1.92 Å (N–H···O 130 to 172°)", "H3": "1 N at 1.05 Å, facing 1 O at 1.73 Å (N–H···O 159°)", "H4": "1 O at 1.03 Å, facing 1 O at 1.53 Å (O–H···O 171°)", "H5, H8, H9 and H10": "1 C at 1.08 Å", "O1, O2, O4, O5, O7, O8 and O9": "1 S at 1.44 to 1.49 Å", "O3": "1 H at 1.03 Å and 1 C at 1.31 Å", "O6": "1 C at 1.22 Å", "N1": "3 H (1 at 1.03, 1 at 1.04 and 1 at 1.05 Å) and 1 S at 1.79 Å", "N2": "1 H at 1.03 Å and 2 C at 1.34 and 1.35 Å (C–N–C 123°)", "N3": "4 H (3 at 1.03 and 1 at 1.04 Å)", "S1": "4 O (1 at 1.47 and 3 at 1.49 Å)", "S2": "3 O (2 at 1.44 and 1 at 1.45 Å) and 1 N at 1.79 Å"}, "lowest_mixture_of_other_formulas": [{"formula": "NH4HCO3", "space_group": "Pccn", "share_of_atoms": 0.758, "formation_energy_eV_per_atom": -0.965, "structure_is_from": "the Materials Project"}, {"formula": "C", "share_of_atoms": 0.076}, {"formula": "C3H3O3N3", "space_group": "C2/c", "share_of_atoms": 0.061, "formation_energy_eV_per_atom": -0.711, "structure_is_from": "the Materials Project"}, {"formula": "S", "share_of_atoms": 0.061}, {"formula": "CO2", "space_group": "Pa-3", "share_of_atoms": 0.045, "formation_energy_eV_per_atom": -1.384, "structure_is_from": "the Materials Project"}], "energy_above_that_mixture_meV_per_atom": 120}, "measured": ["Measured at an unlisted temperature: a = 7.130 Å, b = 7.421 Å, c = 12.533 Å, α = 89.29°, β = 82.86° and γ = 84.85° (Athimoolam and Natarajan, Acta Crystallographica E, 2006; COD 2210734). The relaxed volume is 5.3% smaller. In the measured cell, the relaxed fractional coordinates put every atom but H within 0.29 Å of its measured place, and every H within 0.37 Å. A measured place of H is often rough, above all where it was found with X-rays, which hardly see H and put it too near the atom that it is bonded to.", "Measured: volume 9.93 Å³/atom (293 K, diffraction)."], "structure": {"cell": {"a": 6.844, "b": 7.374, "c": 12.459, "alpha": 89.05, "beta": 81.9, "gamma": 85.56}, "sites": [["C", "2i", 0.2026, 0.0477, 0.4095], ["C", "2i", 0.2084, 0.386, 0.4036], ["C", "2i", 0.2238, 0.2242, 0.4607], ["C", "2i", 0.2666, 0.2255, 0.5667], ["C", "2i", 0.2735, 0.5479, 0.5551], ["C", "2i", 0.2925, 0.3894, 0.6142], ["H", "2i", 0.077, 0.7242, 0.8358], ["H", "2i", 0.0915, 0.9519, 0.8638], ["H", "2i", 0.1568, 0.7787, 0.9513], ["H", "2i", 0.1639, 0.9301, 0.2817], ["H", "2i", 0.177, 0.3975, 0.3208], ["H", "2i", 0.222, 0.6617, 0.4105], ["H", "2i", 0.2656, 0.2672, 0.9156], ["H", "2i", 0.2813, 0.0984, 0.6108], ["H", "2i", 0.2911, 0.6817, 0.5853], ["H", "2i", 0.3267, 0.3959, 0.6961], ["H", "2i", 0.3052, 0.4264, 1.0056], ["H", "2i", 0.3858, 0.2068, 1.022], ["H", "2i", 0.4978, 0.3285, 0.9242], ["O", "2i", 0.013, 0.49, 0.1906], ["O", "2i", 0.0754, 0.1927, 0.8503], ["O", "2i", 0.1537, 0.0599, 0.3115], ["O", "2i", 0.1943, 0.7283, 0.2519], ["O", "2i", 0.2285, 0.6562, 0.0604], ["O", "2i", 0.231, 0.9048, 0.458], ["O", "2i", 0.3869, 0.8709, 0.699], ["O", "2i", 0.4699, 0.622, 0.8207], ["O", "2i", 0.4853, 0.9372, 0.875], ["N", "2i", 0.1515, 0.8192, 0.8709], ["N", "2i", 0.2327, 0.5408, 0.4528], ["N", "2i", 0.3614, 0.3073, 0.9664], ["S", "2i", 0.0888, 0.6684, 0.1639], ["S", "2i", 0.4047, 0.8111, 0.8082]], "relaxed_in": "r²SCAN+rVV10", "before_relaxation": {"source": "a measured one from the Crystallography Open Database", "space_group": "P-1", "cell": {"a": 7.13, "b": 7.421, "c": 12.533, "alpha": 89.29, "beta": 82.86, "gamma": 84.85}, "sites": [["C", "2i", 0.2085, 0.0467, 0.4006], ["C", "2i", 0.2134, 0.3821, 0.3929], ["C", "2i", 0.2273, 0.2238, 0.4511], ["C", "2i", 0.2648, 0.2292, 0.5571], ["C", "2i", 0.2685, 0.5473, 0.543], ["C", "2i", 0.2838, 0.3929, 0.6038], ["H", "2i", 0.0877, 0.7323, 0.8375], ["H", "2i", 0.0898, 0.9222, 0.8637], ["H", "2i", 0.1482, 0.7834, 0.9386], ["H", "2i", 0.1538, 0.9569, 0.2808], ["H", "2i", 0.1902, 0.3809, 0.3215], ["H", "2i", 0.224, 0.6358, 0.4049], ["H", "2i", 0.276, 0.267, 0.918], ["H", "2i", 0.2771, 0.1227, 0.5965], ["H", "2i", 0.2824, 0.6589, 0.5727], ["H", "2i", 0.3066, 0.3984, 0.6751], ["H", "2i", 0.328, 0.402, 0.992], ["H", "2i", 0.405, 0.218, 0.995], ["H", "2i", 0.486, 0.335, 0.909], ["O", "2i", 0.0095, 0.5025, 0.1824], ["O", "2i", 0.0532, 0.1869, 0.8707], ["O", "2i", 0.1621, 0.0586, 0.3036], ["O", "2i", 0.1859, 0.7301, 0.2435], ["O", "2i", 0.2325, 0.6436, 0.0586], ["O", "2i", 0.2355, 0.9069, 0.4491], ["O", "2i", 0.3627, 0.8733, 0.7011], ["O", "2i", 0.4522, 0.6222, 0.8129], ["O", "2i", 0.4629, 0.9269, 0.8757], ["N", "2i", 0.1483, 0.8121, 0.8694], ["N", "2i", 0.2338, 0.5371, 0.4413], ["N", "2i", 0.3722, 0.3038, 0.9549], ["S", "2i", 0.0915, 0.6706, 0.1534], ["S", "2i", 0.3847, 0.8089, 0.8068]]}}, "notes_on_the_results": {"notes": ["DFT reaches this structure both by itself and after a learned potential has taken the relaxation's first steps. No distortion of lower symmetry was looked for, except any that an order of spins or orbitals brings, so the crystal may be unstable against one.", "Its volume ends 5% smaller than in the measured structure from which it began. The calculation leaves out thermal and zero-point expansion.", "The strongest bonds, judged by their lengths, form separate C₆H₆O₂N, NH₃SO₃, NH₄ and SO₄ groups, and the shortest contact between those is H–O at 1.53 Å. Between atoms other than H it is O–O at 2.55 Å.", "The relaxed crystal is itself among the listed phases, and the Materials Project or the COD lists a sample in its space group.", "No moments survive from a start with parallel spins.", "The band gap is direct, at the zone-boundary point k = (0.5, 0.5, 0). The valence bands are as high at the zone-boundary point k = (0, 0, 0.5), to within 0.01 eV. The conduction bands are as low at the zone-boundary point k = (0.5, 0.5, 0.5), to within 0.01 eV. Here k is in the reciprocal axes of the conventional cell."]}, "run_times": {"relaxation_and_ground_state": ["The learned potential PET-MAD, first guess at the structure, which DFT may not use (66 atoms): 52 s on 4 vCPUs (AMD EPYC).", "r²SCAN+rVV10 single point, 2 runs (66 atoms, 18 k-points, spin-polarised): 22 to 23 s each on 16 vCPUs (Intel Xeon).", "r²SCAN+rVV10 relaxation, 3 runs (66 atoms): from 18 s (72 k-points, 2 steps) to 29 s (12 k-points, 10 steps) on 16 vCPUs, summing to 73 s.", "r²SCAN+rVV10 single point with band energies, 2 runs (66 atoms, 18 k-points): 17 s (bands at 52 k-points) and 21 s (bands at 94 k-points) on 16 vCPUs (AMD EPYC).", "Together these used 45 vCPU-minutes."]}}